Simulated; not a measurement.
{"formula": "Cu3MgV4O14", "space_group": "P1", "property": "band gap", "method": {"name": "HSE06, without phonons or spin–orbit coupling", "program": "dft", "known_error": "In our tests on nine magnetic oxides of copper, HSE06's gap was always wider than the measured one, by 1.4 eV on average."}, "notes": ["The least direct gap is taken within one spin.", "HSE06's band edges were sought on its k-mesh, at points where the ground state's bands lie at or near their edges, and where its own levels pointed to a narrower gap. So a place that symmetry doesn't fix is usually taken from those bands, and is only rough.", "Excitations within a partly filled d shell can absorb light far below this gap.", "Coordinates of k are in the reciprocal axes of the conventional cell.", "The remaining notes are on the crystal's structure and ground state.", "r²SCAN can choose the wrong magnetic order, or give one to a crystal that really has none."], "structure": {"cell": {"a": 5.527, "b": 5.597, "c": 10.099, "alpha": 104.09, "beta": 103.53, "gamma": 92.44}, "sites": [["Cu", "1a", 0, 0, 0], ["Cu", "1a", 0.15, 0.8525, 0.5014], ["Cu", "1a", 0.6239, 0.6094, 0.5285], ["Mg", "1a", 0.7969, 0.4965, 0.0368], ["V", "1a", 0.3793, 0.7779, 0.225], ["V", "1a", 0.3805, 0.6789, 0.7998], ["V", "1a", 0.8403, 0.2293, 0.3022], ["V", "1a", 0.9393, 0.2286, 0.7272], ["O", "1a", 0.0335, 0.0627, 0.3846], ["O", "1a", 0.0856, 0.7641, 0.1162], ["O", "1a", 0.1998, 0.8654, 0.8763], ["O", "1a", 0.2519, 0.3666, 0.7684], ["O", "1a", 0.3759, 0.7174, 0.3856], ["O", "1a", 0.3906, 0.7378, 0.6382], ["O", "1a", 0.5308, 0.077, 0.2566], ["O", "1a", 0.5354, 0.5737, 0.1427], ["O", "1a", 0.6651, 0.7148, 0.9097], ["O", "1a", 0.7506, 0.4035, 0.6487], ["O", "1a", 0.8476, 0.5146, 0.4099], ["O", "1a", 0.8651, 0.2198, 0.8845], ["O", "1a", 0.9222, 0.2493, 0.1499], ["O", "1a", 0.9178, 0.9437, 0.6154]], "relaxed_in": "r²SCAN", "starting_structure": "a calculated one from the Materials Project"}, "values": {"band_gap_eV": 3.48, "gap_type": "indirect", "valence_top_at": "zone-boundary point k = (0.5, 0.5, −0.5)", "conduction_bottom_at": "zone-boundary point k = (0, 0, 0.5)", "least_direct_gap_eV": 3.66, "least_direct_gap_at": "near k = (0.25, 0.25, −0.5)", "sizes_of_the_largest_moments_within_atomic_spheres_μB": {"Cu": 0.76}}, "ground_state": {"method": "r²SCAN", "program": "dft", "energy_above_hull_meV_per_atom": 4, "band_gap_eV": 1.35, "magnetic_order": "ferrimagnetic"}, "notes_on_the_results": {"notes": ["Both edges belong to the minority spin."]}, "run_times": {"this_property": ["HSE06 single point with band energies (22 atoms, 32 k-points, bands at 6 k-points, spin-polarised): 3.0 min on 16 vCPUs (AMD EPYC)."]}}